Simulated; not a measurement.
{"step": "CH3C(O)O* → CH2C(O)O* + H*", "face": "Mo(321)", "about": "Part of a network of reactions for the thermal atomic layer deposition of Mo on itself. The slab was cut from the crystal at rev-vdW-DF2's lattice (a = 3.149 Å), and is 8.2 Å thick, with its lowest 45% of atoms held. It has narrow (110) terraces, between close-packed steps. In rev-vdW-DF2's tests of this slab with Cl, CO and an adatom, a finer k-mesh than the energies' moved an energy of adsorption by up to 0.02 eV (0.9%), a wider cell (where the site was the same) by 0.010 eV (0.5%), and more held layers by 0.007 eV (0.4%), where the percentages are of those energies' mean size.", "method": "Plane-wave PAW DFT in our DFT code. rev-vdW-DF2 made the structures and vibrations, from starts that learned potentials proposed, and r²SCAN+rVV10, optB88-vdW and RPBE are single points on those structures. optB88-vdW is close kin to rev-vdW-DF2, so their agreement shows little, and RPBE has no dispersion, so it binds large fragments too weakly. A star marks what is adsorbed. Each fragment is alone in its cell on a clean face, where a film that grows is crowded and rough. Energies are electronic, with no zero-point energy unless they say so. The slab is Mo66, with its lowest 30 atoms held, in a cell of 1.11 nm² by 25 Å, with a dipole correction. Its k-mesh is 2×2 shifted for structures and 3×3 for energies, which are extrapolated from a Gaussian smearing of 0.2 eV. Each energy had a search for lower electronic states. rev-vdW-DF2's also tested for a magnet, and the other methods have spin only where it found one. Wavenumbers are with the slab held still, so by the reduced mass the stretch of a bond to one of its atoms is too low, by up to about half where that atom is much the lighter. Reactants and products are each at their lowest found, and apart, from runs that aren't among those timed here. Atoms count as bonded within 1.22 times the sum of their covalent radii plus 0.1 Å, and hollows of different stacking aren't told apart.", "search": "The learned potential PET-MAD began 18 scans and 40 guesses with the bonds half made, and refined the lowest, which it also tried at 24 other places. Another learned potential climbed from 32 copies of the lowest tops. DFT tried 3 of the lowest paths, and a lower one may exist. Moves between sites and conformers are taken to be faster than the step. One calculator jumped between all these structures, which is the likely cause of any warning on its trajectory's energy.", "known_errors": ["Against 15 barriers of small molecules on Ru, Rh, Ir and NiAl, derived from measurements (three are those of functionals that match molecular beams, one of them RPBE), the mean absolute error was 0.41 eV (46% of the mean size) in rev-vdW-DF2, 0.50 (55%) in r²SCAN+rVV10, 0.35 (39%) in optB88-vdW and 0.16 (18%) in RPBE. On average rev-vdW-DF2 put the 7 from the gas 0.56 eV (77%) too low, the 5 splittings on the surface 0.29 eV (31%) too low and the 3 recombinations 0.28 eV (22%) too high. In rev-vdW-DF2, 29 differences between them of over 0.2 eV (0.87 on average) were 58% off, and 86% had the right sign. So rev-vdW-DF2 missed our pass mark (0.2 eV and 25%, with differences under 50% off and 85% right in sign). RPBE met it. Trends between faces are barely tested. No measured case had a halogen, a precursor or a large ligand, or was on Mo or a silicide.", "A random 162 steps were searched again on PET-MAD alone, about three times as hard and from another seed. In rev-vdW-DF2 its top was over 0.1 eV lower (about 14% of a typical barrier) in 24, and that much higher in 11. Only 10 of the lower ones were converged saddles that lead to the products, and those were at most 0.5 eV lower.", "As a test of the program alone, VASP made r²SCAN+rVV10 single points on the same structures for 1099 steps of smaller fragments without spin. Its barriers differed from our DFT code's by a mean 0.004 eV (0.6% of their mean size), and by at most 0.03."], "outcome": "The top is a saddle that was converged on DFT's forces, with a negative curvature along its mode. DFT relaxations from its two sides gave the structures before and after it. Those could stop at 0.05 eV/Å, so either may be a shelf and no true minimum.", "top_above_the_reactants_eV": {"rev-vdW-DF2": 0.83, "r²SCAN+rVV10": 0.82, "optB88-vdW": 0.94, "RPBE": 1.5, "range": "0.68 eV, 67% of their mean size (0.12 eV without RPBE)"}, "reaction_energy_eV": {"rev-vdW-DF2": -0.31, "r²SCAN+rVV10": -0.45, "optB88-vdW": -0.15, "RPBE": 0.3, "range": "0.75 eV, 248% of their mean size (0.30 eV without RPBE)", "signs": "differ, but only by RPBE's"}, "rates": {"about": "By transition-state theory, at kT/h over the highest in free energy of the top and the two sides, with no tunnelling, diffusion or count of equivalent paths. Where two fragments meet, a constant is per site, and is to be multiplied by both coverages. The adsorbate's atoms vibrate harmonically on a rigid slab, with imaginary modes and those under 50 cm⁻¹ raised to that, which understates the entropy of what is loosely bound.", "°C": [200, 300, 400], "forward": {"rev-vdW-DF2_zero_point_change_to_the_top_eV": -0.18, "rev-vdW-DF2_prefactor_over_the_top_at_300_°C_per_s": "2.1e+11", "log10_rate_constant_per_s": {"rev-vdW-DF2": [4.4, 5.6, 6.5], "r²SCAN+rVV10": [4.4, 5.6, 6.5], "optB88-vdW": [3.2, 4.6, 5.6], "RPBE": [-2.8, -0.3, 1.4], "range": [7.2, 5.9, 5.1], "range_without_RPBE": [1.2, 1.0, 0.9]}}, "backward": {"rev-vdW-DF2_zero_point_change_to_the_top_eV": 0.02, "rev-vdW-DF2_prefactor_over_the_top_at_300_°C_per_s": "1.4e+13", "log10_rate_constant_per_s": {"rev-vdW-DF2": [0.7, 2.9, 4.5], "r²SCAN+rVV10": [-0.7, 1.8, 3.5], "optB88-vdW": [1.3, 3.4, 4.9], "RPBE": [0.1, 2.4, 4.1], "range": [2.0, 1.6, 1.4], "range_without_RPBE": [2.0, 1.6, 1.4]}}}, "in_rev-vdW-DF2": {"apart": {"CH3C(O)O*": "O to 1 Mo (×2)", "CH2C(O)O*": "C to 3 Mo; H to 1 Mo; C to 2 Mo; O to 1 Mo (×2)", "H*": "H to 2 Mo"}, "along_the_path": {"before": {"eV_against_the_top_on_the_structures_mesh": -0.17, "parting_C1–H4_Å": 1.14, "bonded": "C to 1 Mo; H to 1 Mo; C to 3 Mo; O to 1 Mo; O to 3 Mo"}, "top": {"eV_against_the_top_on_the_structures_mesh": 0.0, "parting_C1–H4_Å": 1.41, "bonded": "C to 1 Mo; H to 1 Mo; C to 2 Mo; O to 1 Mo; O to 3 Mo"}, "after": {"eV_against_the_top_on_the_structures_mesh": -1.0, "parting_C1–H4_Å": 2.57, "bonded": "C to 1 Mo (×2); H to 2 Mo; O to 1 Mo; O to 3 Mo"}}, "at_the_top": {"bonds_to_the_slab_Å": {"C1–Mo(s)": [2.43], "H4–Mo(s)": [1.83], "C5–Mo(s)": [2.5, 2.62], "O6–Mo(s)": [2.02], "O7–Mo(s)": [2.22, 2.23, 2.27]}, "own_bonds_Å": {"C1–H2": 1.1, "C1–H3": 1.1, "C1–C5": 1.45, "C5–O6": 1.33, "C5–O7": 1.41}, "bader_charge_e": -1.37, "bader_charges_e": {"C1": -0.11, "H2": 0.06, "H3": 0.07, "H4": -0.12, "C5": 0.95, "O6": -1.09, "O7": -1.13}, "work_function_eV": {"clean": 4.45, "with_it": 4.27}, "d_band_centre_of_the_bonded_atoms_when_clean_eV": -0.19, "largest_move_of_a_slab_atom_Å": 0.2, "wavenumbers_cm-1": "939i 127 194 222 235 305 390 407 496 550 614 754 896 1027 1086 1157 1270 1376 1683 2987 3065", "structure_Å": "C1 0.00 0.00 1.97; H2 1.07 0.23 2.07; H3 -0.48 -0.25 2.92; H4 0.25 -1.30 1.49; C5 -0.76 0.99 1.23; O6 -1.96 1.37 1.63; O7 -0.04 1.93 0.46; Mo(s) -0.91 -1.22 0.07; Mo(s) -3.10 0.67 0.11; Mo(s) -1.07 1.36 -1.49; Mo(s) -0.11 3.86 -0.65; Mo(s) 1.86 1.85 -0.69"}}, "run_times": ["a search for a fragment's poses with the learned potential PET-MAD (73 atoms): 551 s on 16 vCPUs (AMD EPYC).", "a search for a step's saddles with the learned potential PET-MAD (73 atoms): 473 s on 16 vCPUs (Intel Xeon).", "rev-vdW-DF2 search for a saddle and its ends in our DFT code, with the learned potential PET-MAD choosing the steps (73 atoms): 844 s on 16 vCPUs (AMD EPYC).", "rev-vdW-DF2 relaxation of a slab in our DFT code (66 atoms): 29 s on 16 vCPUs (AMD EPYC).", "rev-vdW-DF2 single point on a slab in our DFT code, with a search for lower electronic states, 3 runs (66 to 73 atoms): 16 to 623 s each on 16 vCPUs (AMD EPYC, Intel Xeon).", "r²SCAN+rVV10 single point on a slab in our DFT code, with a search for lower electronic states, 2 runs (66 to 73 atoms): 117 to 165 s each on 16 vCPUs (AMD EPYC).", "optB88-vdW single point on a slab in our DFT code, with a search for lower electronic states, 2 runs (66 to 73 atoms): 36 to 59 s each on 16 vCPUs (AMD EPYC).", "RPBE single point on a slab in our DFT code, with a search for lower electronic states, 2 runs (66 to 73 atoms): 34 to 56 s each on 16 vCPUs (AMD EPYC).", "searches for saddles and their ends with a learned potential, and not DFT (73 atoms): 15 s on one shared H100.", "rev-vdW-DF2 force constants of an adsorbate by finite differences in our DFT code, 2 runs (73 atoms): 327 to 556 s each on 16 vCPUs (AMD EPYC, Intel Xeon)."]}